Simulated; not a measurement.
{"material": "amorphous Sc₀.₉Zr₀.₁O₁.₅₅ on Si", "family": "amorphous insulators on silicon, germanium and other cubic channels", "design": {"channel": "Si", "host": "Sc", "guest": "Zr", "share": 0.1, "nitrogen": 0}, "what": "one cell of amorphous Sc₀.₉Zr₀.₁O₁.₅₅", "formula": "Sc36Zr4O62", "method": "Quenched from the melt with the learned potential PET-MAD, which also gave the vibrations, and relaxed with its cell in r²SCAN (our DFT code). The gap with vibrations is from one snapshot, so its difference from the gap at rest is noisy. A gap is at Γ. It passes over one filled level for every 20 anions, and up to as many empty ones that are spread over fewer than ten atoms. Our DFT code is version 0.2.0, and VASP is version 6.6.1, in our patched build r10. PET-MAD gives forces in two ways, as the gradient of its energy and by a quicker direct prediction, which needn't agree with it. This cell was quenched with the gradient, and the glasses in the method's own check against measurements with the direct forces. The optical permittivity is from r²SCAN in VASP.", "check_against_measurements": {"summary": "This method failed its check, against internal photoemission from one group on 12 channels and photoemission from seven groups on silicon. Between channels, a change in the insulator's conduction edge over the channel's valence edge was 0.68 eV off (root mean square), where 0.5 was allowed and predicting no change gives 0.70. A change of insulator was 0.69 eV off for electrons, against 0.64, and 0.87 for holes, against 0.92. Without silica, both were about twice as far off as predicting no change. Against internal photoemission, the conduction edges of insulators other than silica lay 0.5 eV too low on silicon, on average, and 0.5 eV too high on germanium. Barriers for holes were 0.7 eV too high on average, and Al₂O₃'s and HfO₂'s on silicon 0.9 to 2.3 eV too high. Nine of the alloy channels weren't compared, SiGe among them. The channel's gap, which the barrier for electrons subtracts, is unchecked, as are the density, the permittivity and the bonds.", "properties": {}}, "caveats": ["By our own rule, a cell is partly crystallised if its cations' strongest Bragg peak is over half a perfect crystal's. Glassy ones have 0.15 to 0.4 of it, and some lie between.", "The hybrid's gaps of these glasses can miss those of real films by about 2 eV either way. Silica's is 9.9 eV against a measured 8.9 (Afanas'ev and Stesmans, 2000)."], "quench_ps": 13.8, "partly_crystallised": false, "density_g_cm3": 3.847, "optical_permittivity_zz": 4.114, "gap_ev": {"r2scan": 4.366, "hse06": 5.571, "dielectric_dependent_pbe0": 6.265, "dielectric_dependent_pbe0_with_vibrations": 5.978}, "cations": {"Sc": {"anions_around": 5.75, "median_bond_angstrom": 2.111}, "Zr": {"anions_around": 6.0, "median_bond_angstrom": 2.101}}, "largest_force_left_ev_angstrom": 0.018, "structure_from_learned_potential": {"lattice_angstrom": [[10.971, 0.0, 0.0], [0.0, 10.971, 0.0], [0.0, 0.0, 10.971]], "sites_fractional": [["O", 0.6633, 0.3331, 0.099], ["O", 0.2406, 0.4826, 0.8671], ["Zr", 0.9908, 0.9466, 0.6167], ["O", 0.2777, 0.4464, 0.395], ["Sc", 0.3484, 0.6468, 0.8425], ["Sc", 0.2531, 0.7824, 0.504], ["O", 0.032, 0.873, 0.7932], ["Sc", 0.7951, 0.9215, 0.3349], ["O", 0.5178, 0.5743, 0.2371], ["O", 0.6372, 0.005, 0.412], ["Sc", 0.0016, 0.9284, 0.1611], ["O", 0.7517, 0.507, 0.2696], ["Sc", 0.3253, 0.1432, 0.9099], ["O", 0.6547, 0.6265, 0.7347], ["O", 0.6099, 0.8019, 0.073], ["Sc", 0.9244, 0.4053, 0.2227], ["Sc", 0.7733, 0.5433, 0.4527], ["Sc", 0.2838, 0.982, 0.2344], ["O", 0.4807, 0.3155, 0.6359], ["Sc", 0.6596, 0.6697, 0.1888], ["O", 0.2113, 0.7174, 0.9523], ["Sc", 0.0675, 0.475, 0.7967], ["Sc", 0.7823, 0.2407, 0.4816], ["Sc", 0.5144, 0.8504, 0.3932], ["O", 0.4377, 0.3065, 0.891], ["O", 0.9534, 0.092, 0.7372], ["O", 0.8628, 0.2484, 0.3184], ["O", 0.9348, 0.599, 0.808], ["O", 0.555, 0.8431, 0.5907], ["O", 0.1761, 0.6815, 0.3297], ["Sc", 0.8872, 0.6515, 0.9757], ["O", 0.0377, 0.0301, 0.9987], ["O", 0.7848, 0.1058, 0.9226], ["Sc", 0.4984, 0.6694, 0.5997], ["O", 0.4616, 0.93, 0.2366], ["O", 0.8532, 0.6845, 0.5304], ["O", 0.0754, 0.7968, 0.5403], ["O", 0.1769, 0.854, 0.1513], ["O", 0.7667, 0.3989, 0.5625], ["O", 0.9885, 0.3184, 0.8042], ["Sc", 0.8844, 0.9523, 0.8746], ["Sc", 0.5402, 0.1092, 0.2909], ["Sc", 0.7707, 0.1652, 0.0973], ["Sc", 0.1068, 0.406, 0.4666], ["O", 0.718, 0.5795, 0.0151], ["O", 0.9355, 0.8077, 0.288], ["O", 0.4206, 0.3563, 0.188], ["Sc", 0.61, 0.4436, 0.6527], ["O", 0.4632, 0.7991, 0.8727], ["Sc", 0.5069, 0.9544, 0.044], ["Sc", 0.0003, 0.6942, 0.4101], ["O", 0.09, 0.3162, 0.2598], ["O", 0.4069, 0.7022, 0.4347], ["O", 0.4698, 0.0632, 0.6263], ["O", 0.3287, 0.76, 0.6716], ["O", 0.4926, 0.0539, 0.87], ["O", 0.1963, 0.238, 0.4575], ["O", 0.3208, 0.0129, 0.05], ["Sc", 0.3098, 0.1031, 0.5203], ["Sc", 0.8153, 0.7105, 0.7094], ["O", 0.6157, 0.2631, 0.3697], ["O", 0.2651, 0.5481, 0.1362], ["O", 0.7104, 0.1573, 0.6516], ["Sc", 0.3307, 0.3823, 0.7221], ["O", 0.8088, 0.9014, 0.6782], ["O", 0.3171, 0.9345, 0.4368], ["Zr", 0.1597, 0.8942, 0.9334], ["O", 0.6741, 0.7776, 0.3334], ["Sc", 0.275, 0.2962, 0.2893], ["Sc", 0.615, 0.7069, 0.9156], ["O", 0.2584, 0.2115, 0.7398], ["Zr", 0.5911, 0.3994, 0.2517], ["O", 0.152, 0.4259, 0.6424], ["O", 0.9894, 0.7942, 0.0299], ["O", 0.364, 0.1386, 0.3289], ["O", 0.9703, 0.5101, 0.391], ["Sc", 0.612, 0.4269, 0.9527], ["O", 0.8918, 0.0232, 0.4641], ["O", 0.7846, 0.7879, 0.8853], ["Sc", 0.4185, 0.9193, 0.7406], ["O", 0.596, 0.5487, 0.5005], ["Sc", 0.5453, 0.1937, 0.7516], ["O", 0.2629, 0.9811, 0.8147], ["O", 0.9748, 0.2678, 0.5308], ["O", 0.429, 0.5391, 0.7057], ["O", 0.6764, 0.3412, 0.8078], ["O", 0.9185, 0.2822, 0.0787], ["Sc", 0.0238, 0.1588, 0.3885], ["Sc", 0.0857, 0.215, 0.6742], ["Sc", 0.0743, 0.1965, 0.095], ["Sc", 0.665, 0.9885, 0.594], ["O", 0.9887, 0.5575, 0.1074], ["Sc", 0.3427, 0.5816, 0.3041], ["O", 0.5988, 0.093, 0.124], ["O", 0.13, 0.0537, 0.5679], ["O", 0.8394, 0.0147, 0.1864], ["O", 0.1076, 0.0712, 0.2413], ["Zr", 0.1339, 0.6717, 0.1281], ["Sc", 0.8309, 0.2244, 0.7918], ["O", 0.2312, 0.2612, 0.0352], ["Sc", 0.3367, 0.4166, 0.0193], ["O", 0.4761, 0.5531, 0.9534]]}, "structure_after_r2scan": {"lattice_angstrom": [[11.037, -0.069, -0.326], [-0.069, 11.152, -0.292], [-0.326, -0.292, 10.453]], "sites_fractional": [["O", 0.6576, 0.335, 0.1177], ["O", 0.2546, 0.4847, 0.8679], ["Zr", 0.985, 0.9522, 0.6032], ["O", 0.2761, 0.4391, 0.404], ["Sc", 0.3585, 0.6483, 0.841], ["Sc", 0.2493, 0.777, 0.4867], ["O", 0.016, 0.8626, 0.7747], ["Sc", 0.7764, 0.9234, 0.3096], ["O", 0.5215, 0.5696, 0.2196], ["O", 0.6346, 0.0074, 0.4141], ["Sc", 0.0038, 0.9234, 0.162], ["O", 0.754, 0.5113, 0.2775], ["Sc", 0.3211, 0.1305, 0.905], ["O", 0.6658, 0.6324, 0.7156], ["O", 0.6241, 0.8073, 0.085], ["Sc", 0.9136, 0.4048, 0.2135], ["Sc", 0.7877, 0.5356, 0.47], ["Sc", 0.2792, 0.9859, 0.2384], ["O", 0.4826, 0.307, 0.6408], ["Sc", 0.6653, 0.6668, 0.1982], ["O", 0.2291, 0.7287, 0.9523], ["Sc", 0.0744, 0.4821, 0.8037], ["Sc", 0.7832, 0.2366, 0.4879], ["Sc", 0.5065, 0.854, 0.3946], ["O", 0.4415, 0.3104, 0.9003], ["O", 0.9559, 0.1006, 0.7411], ["O", 0.8489, 0.2456, 0.2986], ["O", 0.9406, 0.6024, 0.8113], ["O", 0.5498, 0.8436, 0.5972], ["O", 0.1699, 0.6541, 0.3359], ["Sc", 0.8931, 0.6568, 0.9845], ["O", 0.0344, 0.0197, 0.9899], ["O", 0.769, 0.1065, 0.9168], ["Sc", 0.5063, 0.6626, 0.5882], ["O", 0.4531, 0.9329, 0.2326], ["O", 0.8652, 0.6889, 0.5297], ["O", 0.0749, 0.8151, 0.5118], ["O", 0.1707, 0.8461, 0.2107], ["O", 0.773, 0.3972, 0.5782], ["O", 0.0041, 0.3252, 0.8177], ["Sc", 0.8754, 0.9668, 0.8671], ["Sc", 0.5344, 0.1143, 0.3033], ["Sc", 0.7627, 0.1687, 0.1125], ["Sc", 0.1059, 0.4075, 0.4591], ["O", 0.7288, 0.5853, 0.0199], ["O", 0.9063, 0.7982, 0.2646], ["O", 0.413, 0.3654, 0.213], ["Sc", 0.6099, 0.437, 0.652], ["O", 0.4742, 0.8077, 0.875], ["Sc", 0.504, 0.9418, 0.0449], ["Sc", 0.9906, 0.6928, 0.3909], ["O", 0.0779, 0.3176, 0.254], ["O", 0.4092, 0.7017, 0.4194], ["O", 0.4777, 0.0645, 0.635], ["O", 0.3317, 0.7474, 0.6638], ["O", 0.4829, 0.056, 0.8815], ["O", 0.1903, 0.2388, 0.46], ["O", 0.299, 0.9969, 0.0396], ["Sc", 0.3029, 0.1084, 0.5369], ["Sc", 0.8298, 0.7244, 0.7127], ["O", 0.6175, 0.2624, 0.3863], ["O", 0.2731, 0.5497, 0.1266], ["O", 0.7153, 0.1654, 0.6579], ["Sc", 0.3349, 0.3826, 0.7166], ["O", 0.8052, 0.9103, 0.6748], ["O", 0.3209, 0.9349, 0.4511], ["Zr", 0.1566, 0.8897, 0.9129], ["O", 0.6643, 0.7803, 0.349], ["Sc", 0.2669, 0.2859, 0.2922], ["Sc", 0.6253, 0.7107, 0.9143], ["O", 0.2648, 0.2073, 0.7272], ["Zr", 0.5907, 0.4088, 0.2814], ["O", 0.151, 0.4223, 0.6464], ["O", 0.0195, 0.7871, 0.0262], ["O", 0.3606, 0.139, 0.341], ["O", 0.9633, 0.5057, 0.395], ["Sc", 0.6147, 0.436, 0.9708], ["O", 0.8853, 0.0252, 0.4464], ["O", 0.7944, 0.7958, 0.8945], ["Sc", 0.4195, 0.9131, 0.7304], ["O", 0.5913, 0.5204, 0.4749], ["Sc", 0.552, 0.197, 0.7696], ["O", 0.255, 0.9754, 0.7882], ["O", 0.9705, 0.2715, 0.524], ["O", 0.4353, 0.5348, 0.6904], ["O", 0.6808, 0.3496, 0.822], ["O", 0.9062, 0.2798, 0.0508], ["Sc", 0.0167, 0.1544, 0.3825], ["Sc", 0.0824, 0.2221, 0.673], ["Sc", 0.0646, 0.1953, 0.0815], ["Sc", 0.6577, 0.9965, 0.6024], ["O", 0.9974, 0.5602, 0.1119], ["Sc", 0.3522, 0.5578, 0.3027], ["O", 0.6015, 0.084, 0.1363], ["O", 0.1148, 0.0632, 0.5538], ["O", 0.8485, 0.0158, 0.1711], ["O", 0.1097, 0.0798, 0.2326], ["Zr", 0.1461, 0.6744, 0.1302], ["Sc", 0.839, 0.2382, 0.8185], ["O", 0.2311, 0.2534, 0.0412], ["Sc", 0.3358, 0.4051, 0.0248], ["O", 0.4954, 0.57, 0.942]]}, "run_times": ["r²SCAN and HSE06 on the channel's crystal in our DFT code (8 atoms): 26 s on 16 vCPUs (Intel Xeon).", "melt and quench of the insulator on the channel with PET-MAD, 10 runs (224 atoms): 572 to 1,196 s each on 16 vCPUs (AMD EPYC, Intel Xeon).", "r²SCAN relaxation of the stack in our DFT code, 10 runs (224 atoms): 102 to 228 s each on 16 vCPUs (AMD EPYC, Intel Xeon).", "melt, quench and vibrations of the glass with PET-MAD, on its energy's gradient, 6 runs (102 atoms): 2,835 to 3,327 s each on 4 vCPUs (AMD EPYC).", "r²SCAN relaxation of the glass in our DFT code, 6 runs (102 atoms): 79 to 308 s each on 16 vCPUs (AMD EPYC, Intel Xeon).", "levels of the glass in our DFT code, once with HSE06 and twice with dielectric-dependent PBE0, 6 runs (102 atoms): 194 to 347 s each on 16 vCPUs (AMD EPYC, Intel Xeon)."]}